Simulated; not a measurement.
{"material": "amorphous HfO₂", "defect": "Se in place of O", "method": "These results are calculated by density functional theory, in the hybrid HSE06 unless a key names another functional. The film is modelled by 6 periodic cells, with no surface, which were chosen from 12 for a low energy and a wide gap. First the learned potential PET-MAD-S 1.6 quenched them from the melt at about 70 K/ps, with springs to keep hot anions from pairing. r²SCAN then aged each by keeping whichever of over 100 local disturbances lowered it, and r²SCAN+rVV10 relaxed it to zero stress. Plain r²SCAN then relaxed its atoms once more. Each site is a random O atom of a cell. The film only relaxes about the defect, and isn't melted or annealed with it, so an impurity that was there during growth may be bonded otherwise. Our plane-wave PAW DFT code relaxed each charge at fixed volume and spin, first in r²SCAN (500 eV) from distorted starts and from the neighbouring charges' structures, and then in HSE06 (450 eV) from the best of those, at Γ. Spin–orbit coupling and zero-point motion are left out. Charged cells have Kumagai and Oba's correction, and vertical levels that of Gake et al., both in our own code, with the film's dielectric constants from perturbation theory in r²SCAN, at Γ in one to three of its cells.", "known_error": "In our tests, mostly on vacancies, H and main-group guests in oxides and nitrides, a site's thermodynamic level in HSE06 moved by 0.05 eV in VASP at the same structures (root mean square), by 0.2 in a cell four times as large, and by 0.2 with 60% more starts, which moved a mean of six sites by 0.1. Most hardly moved, and a few by 1 eV or more. Those starts moved HSE06's vertical levels by 0.4 eV, and formation energies in both HSE06 and r²SCAN by 0.2, apart from two sites in Si₃N₄. Where we compared them, HSE06's gaps of such cells lay from about 1.5 eV under measured ones (SiO₂ and AlN) to about 1 over (Nb₂O₅), so whether a level near an edge is in a real film's gap isn't settled.", "check_against_measurements": "In HSE06, eleven vertical levels in amorphous oxides were 0.9 eV from measured absorption, photoemission and detrapping energies (root mean square), which misses our bar of 0.6, though an absorption also has the attraction that these leave out. The error in a change was 1.2 eV, against 2.1 for predicting none. HSE06's thermodynamic levels in two silicate glasses failed against redox potentials in melts: under 80% of pairs were in order, and changes were worse than predicting none. A melt compensates each charge and these cells don't, and the errors follow the defect's charge, by about 1 eV for each unit.", "definitions": "A level is the Fermi level at which two relaxed charges are equal in energy, whatever barrier lies between them. A vertical level keeps the atoms of its first charge, and has no attraction between electron and hole. Each method's edges are its own highest filled and lowest empty levels of the same cell with nothing added. They can be tail states, and they and the film's own traps can lie on the miscoordinated atoms that a fast quench leaves. U is the level at which a charge gains an electron less that at which it loses one. It is given only at sites where every carrier is on or beside the defect, so its mean needn't be the difference of the mean levels. A carrier counts as spread if under about half of it lies in a sphere of 15 atoms' volume. So small a cell can't hold a shallow, hydrogen-like state. A state with no unpaired electron is spin-restricted. Each method has its own state of each charge, which is the lowest that it found, except that one with a spread carrier has to be 0.7 eV lower to count, and one with a carrier trapped elsewhere 0.5 eV. Charges that weren't tried can be lower, as the film itself can trap further carriers. A bond is any contact within 0.45 Å of the covalent radii's sum that no third atom bridges at over 80°. Formation energies have the Fermi level at the method's own valence edge, and exchange atoms with trigonal Se and O₂ molecules. They leave out what the glass itself gained, where undoing the defect shows a gain. An atom's spin or share is that in its Voronoi cell.", "charges_tried": ["+2", "+1", "0", "−1"], "site": "2 of 6", "place_angstrom": [3.75, 7.97, 5.53], "bonds_of_the_O_that_was_there_in_r2scan": "Hf at 2.00, Hf at 2.06, Hf at 2.24 Å", "the_host_cells_atoms_by_number_of_bonds_in_r2scan": {"Hf": {"6": 9, "7": 20, "8": 6, "9": 1}, "O": {"2": 1, "3": 37, "4": 32, "5": 2}}, "structure_before_relaxing_made_from_the_r2scan_host": {"lattice_angstrom": [[10.716, 0.198, -0.135], [0.195, 10.856, 0.181], [-0.131, 0.181, 10.721]], "positions_angstrom": {"Hf1": [1.67, 3.96, 5.41], "Hf2": [6.84, 9.04, 3.73], "Hf3": [1.4, 0.49, 5.13], "Hf4": [10.37, 1.7, 2.47], "Hf5": [6.75, 5.89, 2.44], "Hf6": [5.94, 1.47, 8.75], "Hf7": [9.3, 11.17, 10.78], "Hf8": [10.06, 5.91, 7.61], "Hf9": [9.34, 3.9, 4.69], "Hf10": [2.89, 4.46, 9.14], "Hf11": [5.9, 4.32, 7.35], "Hf12": [5.94, 4.17, 10.67], "Hf13": [2.96, 1.64, 7.52], "Hf14": [10.06, 9.2, 4.92], "Hf15": [5.26, 6.97, 9.06], "Hf16": [3.14, 9.58, 9.57], "Hf17": [7.66, 6.71, 5.67], "Hf18": [6.6, 9.41, 0.5], "Hf19": [2.44, 4.19, 1.81], "Hf20": [4.82, 9.37, 6.46], "Hf21": [9.97, 4.2, 0.06], "Hf22": [1.61, 8.99, 2.24], "Hf23": [10.19, 6.52, 2.88], "Hf24": [7.77, 9.19, 8.01], "Hf25": [6.88, 1.93, 2.2], "Hf26": [0.23, 10.12, 8.13], "Hf27": [4.4, 6.13, 4.87], "Hf28": [4.11, 7.13, 1.28], "Hf29": [2.0, 7.46, 6.84], "Hf30": [1.72, 1.21, 0.14], "Hf31": [8.98, 7.84, 10.76], "Hf32": [9.47, 2.66, 7.6], "Hf33": [4.57, 2.64, 4.63], "Hf34": [1.31, 6.86, 10.36], "Hf35": [4.22, 10.75, 2.73], "Hf36": [7.54, 0.67, 5.51], "O37": [5.91, 6.32, 6.53], "O38": [1.08, 9.46, 6.24], "O39": [8.3, 10.36, 4.19], "O40": [10.89, 7.74, 1.1], "O41": [1.42, 5.94, 8.25], "O42": [3.9, 3.96, 0.49], "O43": [8.36, 4.91, 6.44], "O44": [4.77, 8.72, 10.52], "O45": [1.63, 2.27, 1.87], "O46": [2.92, 12.92, 5.52], "O47": [9.86, 4.17, 8.78], "O48": [5.77, 6.01, 0.48], "O49": [3.08, 4.05, 3.8], "O50": [10.38, 2.18, 0.23], "O51": [2.34, 2.45, 9.4], "O52": [8.77, 2.79, 3.06], "O53": [10.02, 6.48, 9.68], "O54": [5.26, 10.09, 4.49], "O55": [4.22, 5.5, 7.98], "O56": [8.57, 6.46, 1.55], "O57": [6.48, 1.84, 4.32], "O58": [3.57, 8.38, 7.98], "O59": [6.67, 10.97, 7.29], "O60": [7.33, 10.84, 9.79], "O61": [0.13, 5.08, 4.43], "O62": [7.0, 8.8, 5.87], "O63": [0.42, 2.4, 4.34], "O64": [8.83, 2.14, 5.75], "O65": [1.35, 4.74, 10.56], "O66": [10.68, 10.97, 4.02], "O67": [6.36, 8.0, 1.96], "O68": [7.37, 2.75, 7.96], "O69": [8.59, 9.35, 1.06], "O70": [3.64, 8.67, 2.54], "O71": [2.53, 3.62, 7.25], "O72": [4.54, 1.8, 2.78], "O73": [8.55, 0.98, 1.52], "O74": [10.65, 4.05, 6.44], "O75": [2.51, 5.83, 5.66], "O76": [3.22, 0.0, 0.67], "O77": [6.55, 5.36, 8.98], "O78": [4.63, 5.95, 2.85], "O79": [8.79, 7.82, 4.11], "O80": [1.26, 8.44, 8.75], "O81": [4.18, 0.38, 8.78], "O82": [0.54, 10.55, 1.32], "O83": [3.32, 10.74, 6.54], "O84": [2.19, -0.24, 3.37], "O85": [8.21, 5.38, 3.88], "O86": [5.37, 4.34, 5.25], "O87": [2.31, 6.24, 1.68], "O88": [6.34, 3.89, 2.11], "O89": [6.27, 7.04, 4.18], "O90": [4.9, 2.24, 6.76], "O91": [5.87, 8.63, 8.04], "O92": [10.81, 4.87, 1.8], "O93": [6.27, 1.91, 0.17], "O94": [0.72, 1.14, 7.0], "O95": [8.09, 4.01, 0.23], "O96": [6.27, 10.57, 2.16], "O97": [10.72, 7.36, 6.23], "O98": [2.37, 8.43, 0.4], "O99": [9.25, 10.14, 6.7], "O100": [8.51, 7.34, 7.49], "O101": [0.61, 8.02, 3.7], "O102": [9.55, 9.42, 9.36], "O103": [4.92, 3.32, 8.99], "O104": [7.22, 8.08, 9.89], "O105": [3.35, 6.57, 10.04], "O106": [1.63, 10.9, 9.43], "O107": [9.58, 1.03, 8.72], "Se108": [3.75, 7.97, 5.53]}}, "gap_in_hse06_ev": 5.43, "gap_in_r2scan_ev": 4.33, "levels": [{"charges": "+2/+1", "above_valence_edge_in_hse06_ev": 2.6, "below_conduction_edge_in_hse06_ev": 2.83, "above_valence_edge_in_r2scan_ev": 1.73}, {"charges": "+1/0", "above_valence_edge_in_hse06_ev": 1.88, "below_conduction_edge_in_hse06_ev": 3.55, "above_valence_edge_in_r2scan_ev": 1.14}, {"charges": "0/−1", "above_valence_edge_in_hse06_ev": 4.74, "below_conduction_edge_in_hse06_ev": 0.69, "above_valence_edge_in_r2scan_ev": 3.91, "notes_on_hse06": ["Here a carrier lies mainly on the film's atoms beyond the defect's first neighbours at charge −1, in a trap that the film has anyway or that the defect made."]}, {"charges": "+2/0", "above_valence_edge_in_hse06_ev": 2.24, "below_conduction_edge_in_hse06_ev": 3.19, "above_valence_edge_in_r2scan_ev": 1.43}], "vertical_levels": [{"from_charge": "+2", "to_charge": "+1", "above_valence_edge_in_hse06_ev": 4.99, "below_conduction_edge_in_hse06_ev": 0.45}, {"from_charge": "+1", "to_charge": "+2", "above_valence_edge_in_hse06_ev": 0.3, "below_conduction_edge_in_hse06_ev": 5.13}, {"from_charge": "+1", "to_charge": "0", "above_valence_edge_in_hse06_ev": 3.08, "below_conduction_edge_in_hse06_ev": 2.36}, {"from_charge": "0", "to_charge": "+1", "above_valence_edge_in_hse06_ev": 0.68, "below_conduction_edge_in_hse06_ev": 4.75}], "u_by_charge_in_hse06_ev": {"+1": -0.72}, "states_in_hse06": [{"charge": "+2", "unpaired_electrons": 0, "carriers": "on or beside the defect", "lowest_of_the_charges_tried_at_fermi_levels": "below 2.24 eV", "formation_energy_in_r2scan_ev": 1.78, "correction_included_in_hse06_ev": 0.69, "bonds_of_the_added_Se": "O at 1.83, Hf at 2.72, Hf at 2.80 Å", "new_bonds_between_anions": ["O70–Se108 at 1.84 Å"], "unpaired_electrons_tried_in_either_method": [0, 2], "starts": {"HSE06": 2, "r²SCAN": 18}, "largest_force_ev_per_angstrom": 0.028, "relaxed_positions_of_atoms_that_moved_over_0.15_angstrom": {"Hf1": [1.75, 4.15, 5.45], "Hf3": [1.28, 0.45, 5.02], "Hf4": [10.13, 1.55, 2.4], "Hf7": [9.18, 11.11, 10.72], "Hf8": [10.03, 5.79, 7.71], "Hf9": [9.36, 3.75, 4.68], "Hf11": [6.17, 4.43, 7.44], "Hf13": [2.73, 1.59, 7.47], "Hf14": [9.81, 9.08, 4.99], "Hf15": [5.36, 7.05, 9.18], "Hf16": [3.06, 9.45, 9.71], "Hf17": [7.78, 6.61, 5.61], "Hf19": [2.57, 4.13, 1.73], "Hf20": [4.82, 10.03, 6.94], "Hf21": [9.88, 4.31, 0.15], "Hf22": [1.2, 9.09, 2.45], "Hf24": [7.84, 9.02, 7.93], "Hf27": [4.53, 5.91, 4.82], "Hf28": [4.19, 7.23, 1.41], "Hf29": [1.83, 7.5, 7.05], "Hf30": [1.56, 1.24, -0.06], "Hf33": [4.52, 2.5, 4.76], "Hf34": [1.36, 6.84, 10.58], "Hf35": [4.02, 11.2, 2.29], "Hf36": [7.4, 0.61, 5.51], "O37": [6.01, 6.21, 6.39], "O38": [0.92, 9.38, 6.28], "O42": [3.99, 4.08, 0.32], "O45": [2.29, 2.07, 1.6], "O46": [2.71, 12.99, 5.48], "O49": [3.15, 4.19, 3.91], "O50": [10.55, 2.4, 0.54], "O54": [5.7, 10.21, 5.1], "O55": [4.37, 5.62, 8.15], "O56": [8.69, 6.14, 1.34], "O58": [3.45, 8.6, 7.78], "O59": [6.77, 10.85, 7.46], "O60": [7.29, 10.95, 9.93], "O62": [7.74, 8.64, 5.84], "O63": [0.27, 2.2, 4.17], "O66": [10.73, 10.61, 3.76], "O67": [6.56, 7.98, 1.94], "O70": [4.46, 9.03, 2.91], "O71": [2.7, 3.67, 7.18], "O72": [4.62, 2.0, 2.79], "O73": [8.41, 0.96, 1.43], "O75": [2.66, 6.1, 5.75], "O76": [3.21, 0.03, 0.29], "O77": [6.7, 5.43, 9.07], "O78": [4.79, 5.87, 2.81], "O79": [8.71, 7.74, 3.83], "O80": [1.24, 8.44, 8.99], "O81": [4.18, 0.18, 8.57], "O82": [0.43, 10.59, 1.2], "O83": [3.04, 10.77, 6.37], "O84": [2.22, -0.13, 3.18], "O86": [5.29, 4.13, 5.49], "O87": [2.47, 6.17, 1.67], "O90": [4.74, 1.66, 6.66], "O91": [5.89, 8.49, 7.81], "O92": [11.0, 4.83, 1.83], "O93": [6.03, 1.93, 0.17], "O94": [0.58, 1.14, 6.91], "O95": [8.09, 3.68, 0.2], "O96": [6.15, 10.67, 2.21], "O97": [10.57, 7.28, 6.3], "O98": [2.45, 8.54, 0.86], "O99": [9.25, 10.3, 6.77], "O100": [8.46, 7.08, 7.67], "O101": [0.45, 7.85, 3.82], "O103": [5.0, 3.33, 8.82], "O105": [3.35, 6.98, 10.06], "O106": [1.81, 10.95, 9.14], "O107": [9.86, 1.12, 8.92], "Se108": [3.3, 8.23, 4.09]}}, {"charge": "+1", "unpaired_electrons": 1, "carriers": "on or beside the defect", "formation_energy_in_r2scan_ev": 3.51, "correction_included_in_hse06_ev": 0.24, "bonds_of_the_added_Se": "Hf at 2.70, Hf at 2.84, Hf at 2.85, Hf at 2.96 Å", "atoms_with_most_spin": [{"atom": "Se108", "spin": 0.55}, {"atom": "O70", "spin": 0.28, "from_the_added_atom_angstrom": 2.4, "bonds": "Hf at 2.14, Hf at 2.14, Hf at 2.38 Å"}], "unpaired_electrons_tried_in_either_method": [1], "starts": {"HSE06": 2, "r²SCAN": 23}, "largest_force_ev_per_angstrom": 0.023, "relaxed_positions_of_atoms_that_moved_over_0.15_angstrom": {"Hf2": [6.44, 9.08, 3.92], "Hf4": [10.22, 1.59, 2.45], "Hf7": [9.17, 11.08, 10.78], "Hf11": [6.13, 4.41, 7.42], "Hf13": [2.73, 1.61, 7.55], "Hf14": [9.95, 9.07, 4.91], "Hf17": [7.74, 6.59, 5.58], "Hf18": [6.55, 9.47, 0.64], "Hf20": [4.86, 10.05, 6.95], "Hf23": [10.4, 6.5, 2.84], "Hf24": [7.81, 8.98, 7.92], "Hf25": [6.84, 2.07, 2.24], "Hf27": [4.43, 5.78, 4.79], "Hf30": [1.54, 1.24, -0.05], "Hf33": [4.73, 2.16, 4.88], "Hf35": [3.91, 11.25, 2.34], "Hf36": [7.52, 0.52, 5.47], "O37": [5.96, 6.11, 6.31], "O39": [8.16, 10.19, 4.1], "O42": [3.98, 4.11, 0.37], "O43": [8.33, 4.76, 6.53], "O45": [2.27, 2.06, 1.64], "O49": [2.95, 4.28, 3.77], "O50": [10.53, 2.37, 0.51], "O54": [5.65, 10.75, 5.1], "O55": [4.37, 5.58, 8.09], "O56": [8.73, 6.23, 1.49], "O57": [6.72, 2.01, 4.35], "O58": [3.5, 8.54, 7.82], "O59": [6.85, 10.85, 7.46], "O60": [7.27, 10.95, 10.01], "O62": [7.36, 8.65, 5.81], "O66": [10.59, 10.82, 3.96], "O70": [3.65, 8.89, 2.5], "O72": [4.68, 1.97, 2.87], "O75": [2.61, 5.9, 5.76], "O76": [3.11, -0.03, 0.35], "O77": [6.68, 5.44, 9.03], "O79": [9.0, 7.51, 4.02], "O81": [4.23, 0.12, 8.66], "O83": [3.03, 10.79, 6.53], "O84": [2.12, -0.1, 3.26], "O85": [8.0, 5.16, 3.98], "O86": [5.11, 3.97, 5.52], "O90": [4.77, 1.64, 6.88], "O91": [5.87, 8.5, 7.86], "O92": [11.02, 4.78, 1.82], "O93": [6.06, 1.94, 0.23], "O94": [0.56, 1.18, 6.95], "O95": [8.08, 3.78, 0.21], "O96": [5.93, 10.56, 2.27], "O100": [8.5, 7.13, 7.54], "O105": [3.35, 6.77, 10.02], "O106": [1.77, 10.98, 9.15], "O107": [9.77, 1.08, 8.91], "Se108": [3.84, 8.41, 4.88]}}, {"charge": "0", "unpaired_electrons": 0, "lowest_of_the_charges_tried_at_fermi_levels": "above 2.24 eV and below 4.74 eV", "formation_energy_in_r2scan_ev": 4.65, "bonds_of_the_added_Se": "Hf at 2.60, Hf at 2.75, Hf at 2.75, Hf at 3.03 Å", "unpaired_electrons_tried_in_either_method": [0], "starts": {"HSE06": 1, "r²SCAN": 15}, "largest_force_ev_per_angstrom": 0.02, "relaxed_positions_of_atoms_that_moved_over_0.15_angstrom": {"Hf2": [6.52, 9.04, 3.86], "Hf7": [9.13, 11.23, 10.67], "Hf9": [9.23, 3.73, 4.73], "Hf11": [6.03, 4.39, 7.42], "Hf13": [2.72, 1.54, 7.55], "Hf14": [9.99, 8.96, 4.96], "Hf15": [5.27, 7.07, 9.18], "Hf16": [3.07, 9.5, 9.74], "Hf17": [7.67, 6.54, 5.58], "Hf18": [6.59, 9.41, 0.73], "Hf20": [4.88, 9.93, 6.93], "Hf21": [9.85, 4.38, 0.17], "Hf22": [1.21, 9.24, 2.36], "Hf23": [10.54, 6.4, 2.9], "Hf24": [7.87, 8.95, 7.96], "Hf27": [4.31, 5.73, 4.8], "Hf30": [1.57, 1.29, 0.0], "Hf31": [8.82, 7.81, 11.03], "Hf32": [9.3, 2.74, 7.63], "Hf33": [4.77, 2.09, 4.86], "Hf34": [1.27, 6.92, 10.5], "Hf35": [4.22, 10.95, 2.37], "Hf36": [7.56, 0.43, 5.46], "O37": [5.88, 6.06, 6.25], "O39": [8.32, 10.12, 4.12], "O42": [3.9, 4.09, 0.37], "O43": [8.23, 4.67, 6.56], "O45": [1.83, 2.12, 1.82], "O49": [2.89, 4.29, 3.78], "O50": [10.44, 2.4, 0.29], "O52": [8.85, 2.9, 2.94], "O53": [9.96, 6.55, 9.8], "O54": [5.7, 10.66, 5.04], "O55": [4.26, 5.63, 8.11], "O56": [8.9, 6.0, 1.55], "O57": [6.77, 1.94, 4.3], "O58": [3.53, 8.53, 8.01], "O59": [6.86, 10.79, 7.46], "O60": [7.18, 10.94, 10.05], "O61": [0.02, 4.91, 4.51], "O62": [7.38, 8.62, 5.78], "O63": [0.38, 2.24, 4.32], "O64": [8.84, 1.97, 5.81], "O66": [10.82, 10.73, 3.69], "O67": [7.2, 7.9, 1.89], "O69": [8.73, 9.46, 1.01], "O70": [4.88, 8.94, 2.31], "O76": [3.26, 0.14, 0.4], "O79": [9.11, 7.35, 4.1], "O80": [1.25, 8.51, 9.0], "O81": [4.19, 0.1, 8.65], "O82": [0.46, 10.66, 1.11], "O83": [3.11, 10.73, 6.49], "O84": [2.38, -0.4, 3.2], "O85": [7.88, 5.06, 4.06], "O86": [5.05, 3.92, 5.5], "O89": [6.37, 7.04, 4.05], "O90": [4.8, 1.61, 6.87], "O91": [5.92, 8.41, 7.84], "O92": [11.05, 4.64, 1.88], "O93": [6.06, 1.96, 0.19], "O95": [8.02, 3.82, 0.2], "O96": [6.37, 10.77, 2.27], "O98": [2.47, 8.58, 0.86], "O100": [8.51, 7.09, 7.48], "O101": [0.72, 7.94, 3.78], "O105": [3.29, 6.86, 10.13], "O106": [1.77, 11.0, 9.22], "O107": [9.71, 1.13, 8.73], "Se108": [3.82, 8.28, 5.0]}}, {"charge": "−1", "unpaired_electrons": 1, "carriers": "some trapped elsewhere in the film", "lowest_of_the_charges_tried_at_fermi_levels": "above 4.74 eV", "formation_energy_in_r2scan_ev": 8.56, "correction_included_in_hse06_ev": -0.11, "bonds_of_the_added_Se": "Hf at 2.61, Hf at 2.73, Hf at 2.77, Hf at 3.03 Å", "atoms_with_most_spin": [{"atom": "Hf22", "spin": 0.48, "from_the_added_atom_angstrom": 3.7, "bonds": "O at 1.99, O at 2.12, O at 2.12, O at 2.19, O at 2.27, O at 2.38 Å"}, {"atom": "Hf28", "spin": 0.1, "from_the_added_atom_angstrom": 3.8, "bonds": "O at 2.02, O at 2.07, O at 2.15, O at 2.16, O at 2.22, O at 2.22, O at 2.29 Å"}], "unpaired_electrons_tried_in_either_method": [1], "starts": {"HSE06": 3, "r²SCAN": 15}, "largest_force_ev_per_angstrom": 0.014, "relaxed_positions_of_atoms_that_moved_over_0.15_angstrom": {"Hf2": [6.53, 9.04, 3.85], "Hf9": [9.25, 3.74, 4.72], "Hf11": [6.04, 4.4, 7.42], "Hf13": [2.74, 1.56, 7.57], "Hf14": [10.01, 8.98, 4.91], "Hf15": [5.27, 7.06, 9.19], "Hf16": [3.07, 9.51, 9.69], "Hf17": [7.69, 6.55, 5.57], "Hf18": [6.59, 9.4, 0.73], "Hf20": [4.9, 9.93, 6.93], "Hf21": [9.85, 4.35, 0.17], "Hf22": [1.33, 9.15, 2.39], "Hf23": [10.54, 6.4, 2.88], "Hf24": [7.87, 8.96, 7.96], "Hf27": [4.32, 5.76, 4.8], "Hf28": [4.02, 7.21, 1.38], "Hf30": [1.59, 1.27, 0.03], "Hf31": [8.82, 7.79, 11.05], "Hf33": [4.77, 2.11, 4.85], "Hf35": [4.21, 10.92, 2.42], "Hf36": [7.56, 0.43, 5.46], "O37": [5.9, 6.07, 6.25], "O39": [8.32, 10.13, 4.12], "O43": [8.27, 4.7, 6.55], "O45": [1.83, 2.14, 1.83], "O49": [2.9, 4.29, 3.79], "O50": [10.45, 2.37, 0.29], "O52": [8.87, 2.88, 2.94], "O54": [5.7, 10.67, 5.04], "O55": [4.28, 5.61, 8.1], "O56": [8.88, 5.97, 1.54], "O57": [6.77, 1.95, 4.3], "O59": [6.87, 10.8, 7.45], "O60": [7.21, 10.94, 10.05], "O61": [0.03, 4.92, 4.51], "O62": [7.35, 8.63, 5.78], "O63": [0.4, 2.25, 4.33], "O64": [8.85, 1.98, 5.79], "O66": [10.82, 10.73, 3.75], "O67": [7.22, 7.89, 1.89], "O69": [8.73, 9.45, 1.01], "O70": [4.93, 8.94, 2.28], "O76": [3.24, 0.08, 0.46], "O79": [9.1, 7.37, 4.08], "O81": [4.21, 0.12, 8.67], "O82": [0.51, 10.66, 1.14], "O83": [3.1, 10.73, 6.55], "O84": [2.37, -0.25, 3.29], "O85": [7.89, 5.07, 4.04], "O86": [5.06, 3.94, 5.5], "O89": [6.36, 7.04, 4.05], "O90": [4.82, 1.62, 6.86], "O91": [5.93, 8.43, 7.86], "O92": [11.04, 4.62, 1.88], "O93": [6.07, 1.96, 0.19], "O95": [8.02, 3.79, 0.2], "O96": [6.39, 10.78, 2.28], "O98": [2.37, 8.51, 0.65], "O100": [8.5, 7.1, 7.47], "O101": [0.76, 7.89, 3.81], "O105": [3.29, 6.77, 10.12], "O106": [1.77, 11.0, 9.23], "Se108": [3.83, 8.31, 5.01]}}]}